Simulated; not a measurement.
{"formula": "La2Hf2O7", "space_group": "Fd-3m", "property": "the electronic and static permittivities, Born charges and optical vibrations at Γ", "method": {"name": "the dielectric response, starting from the crystal as relaxed in r²SCAN+rVV10", "program": "our DFT code", "run_in": "r²SCAN+rVV10", "as_run": ["Our DFT code calculated the response to a field by perturbation theory in r²SCAN, and the vibrations at Γ from displacements in r²SCAN+rVV10, for the relaxed crystal."], "by_quantity": ["birefringence: r²SCAN, of the electrons alone, at long wavelengths; in size", "electronic permittivity: r²SCAN", "refractive index: r²SCAN, of the electrons alone, at long wavelengths"], "in_general": "Perturbation theory gives the electronic permittivity and, except in most magnets, the Born charges. Where it can't take the ground state's functional, another stands in. Harmonic vibrations give the ions' part. Against measurements, r²SCAN's electronic permittivity was typically 5% off (HSE06's 2%), at worst 31% high or 66% low, and the top frequency 3%. Across 120 crystals, r²SCAN's static permittivity was typically 4% off below 20, and 21% above. Our DFT code gives the electrons' response and force constants. A repeat uses VASP. Our own scripts take slopes where runs give only forces or Berry phases, impose symmetry and sum rules, find the modes, and apply Gonze and Lee's formulas."}, "notes": ["Our DFT code calculated the response to a field by perturbation theory in r²SCAN, and the vibrations at Γ from displacements in r²SCAN+rVV10, for the relaxed crystal."], "values": {"electronic_permittivity": "4.31 (in r²SCAN)", "static_permittivity": 25.2, "refractive_index": "2.075 (in r²SCAN)", "birefringence": "0 (in r²SCAN)", "lowest_optical_vibration_at_Γ_in_cm⁻¹": 57, "highest_vibration_at_Γ_without_the_longitudinal_shift_in_cm⁻¹": 762, "highest_vibration_at_Γ_with_the_longitudinal_shift_in_cm⁻¹": 762}, "structure": {"origin_choice": 2, "cell": {"a": 10.745}, "sites": [["La", "16c", 0, 0, 0], ["Hf", "16d", 0.5, 0.5, 0.5], ["O", "8a", 0.125, 0.125, 0.125], ["O", "48f", 0.4197, 0.125, 0.125]], "relaxed_in": "r²SCAN+rVV10", "starting_structure": "a calculated one from the Materials Project"}, "notes_on_the_results": {"notes": ["Electronic permittivity ε∞, with the ions held: 4.31. Well below the gap and above the vibrations, the mean gives a refractive index of 2.075.", "Born charges in e, as means over directions: La +4.12, Hf +5.41 (principal values +4.71, +5.76 and +5.76), O1 −2.81, O2 −2.71 (principal values −3.76, −2.42 and −1.94).", "Static permittivity, with the ions free and the cell held: 25.2. Of the 20.9 that the ions add to the mean, 8.95 comes from the vibration at 294 cm⁻¹ (kinetic energy 56% O, 33% Hf and 11% La), 6.33 from that at 169 cm⁻¹ (57% Hf, 29% O and 13% La) and 3.36 from that at 136 cm⁻¹ (84% La). The lowest vibration that adds 0.1 or more is at 88 cm⁻¹ (50% Hf and 45% La), and adds 1.07. The polar vibrations' mean frequency, weighted by what each adds and taken over inverse squares, is 179 cm⁻¹.", "Optical vibrations at Γ, without the longitudinal shift, run from 57 to 762 cm⁻¹, and number 63. The lowest one's kinetic energy is 97% La, and the highest one's 100% O. With the field that a long polar wave brings, the polar vibrations reach 653 cm⁻¹ at most, so the highest frequency is still the 762 of one that isn't polar."]}, "run_times": {"this_calculation": ["Our DFT code, r²SCAN+rVV10 finite-difference Γ-point phonons with their ground state (22 atoms, 3×3×3 k-mesh): 36 s on 16 vCPUs (AMD EPYC).", "Our DFT code, r²SCAN DFPT permittivity and Born charges with their ground state (22 atoms, 3×3×3 k-mesh, further k-points of its own for the field's response): 9 s on 16 vCPUs (AMD EPYC).", "Together these used 12 vCPU-minutes."]}}